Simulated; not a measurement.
{"formula": "ErNiSb", "space_group": "F-43m", "property": "elastic stiffness", "method": {"name": "r²SCAN, from the stresses under strains of about 1% with the atoms relaxed, at 0 K", "program": "our DFT code", "known_error": "In our tests of r²SCAN on semiconductors and insulators without moments, the bulk modulus was typically 6% from the measured one (167 crystals), and the shear modulus 4%, mostly too high (57)."}, "notes": ["The constants are the independent ones, in Voigt's notation.", "The first three moduli are a polycrystal's, as Hill's means of Reuss's and Voigt's bounds, and they give the sound speeds and the Debye temperature. The hydrostatic bulk modulus is a single crystal's, in the limit of zero pressure. The minimum conductivity is Cahill's estimate of what vibrations alone would carry in the same solid fully disordered, at high temperature, and isn't the crystal's.", "An elastically stable crystal can still have unstable vibrations.", "With 4f held in the core, any softening from those electrons' order or their response to a strain is left out. In our tests on 19 such crystals of trivalent lanthanides, eight of them elements, the bulk modulus was typically 4% from the measured one.", "The values leave out spin–orbit coupling.", "The remaining notes are on the crystal's structure and ground state.", "Er is calculated as trivalent, with its 4f electrons held in the core, so their moment and levels are left out. Its PAW file is pslibrary's, regenerated with an added f projector that was set by agreement with VASP.", "The ground state's values with spin–orbit coupling are our DFT code's without it, plus the changes that VASP finds in r²SCAN, since our DFT code can't add it with our PAW files that hold 4f electrons in the core."], "caution": "The crystal's structure or ground state is in some doubt; see the notes after the results.", "values": {"bulk_modulus_GPa": 103, "shear_modulus_GPa": 66.3, "young_modulus_GPa": 164, "poisson_ratio": 0.24, "elastically_stable": true, "elastic_constants_GPa": {"C11": 213, "C12": 48.3, "C44": 57.4}, "density_g_per_cm3": 9.38, "hydrostatic_bulk_modulus_GPa": 103, "bulk_modulus_bounds_GPa": [103, 103], "shear_modulus_bounds_GPa": [65.3, 67.4], "universal_anisotropy_index": 0.16, "bulk_over_shear_modulus": 1.56, "young_moduli_along_x_y_z_GPa": [195, 195, 195], "linear_compressibilities_along_x_y_z_per_TPa": [3.23, 3.23, 3.23], "longitudinal_sound_speed_km_per_s": 4.52, "transverse_sound_speed_km_per_s": 2.66, "mean_sound_speed_km_per_s": 2.95, "debye_temperature_K": 320, "minimum_lattice_thermal_conductivity_W_per_m_K": 0.73}, "measured": ["Measured: mean speed of sound 2.75 km/s (half-Heusler (MgAgAs type), ceramic, 300 K, pulse-echo ultrasound)."], "structure": {"cell": {"a": 6.268}, "sites": [["Er", "4a", 0, 0, 0], ["Ni", "4c", 0.25, 0.25, 0.25], ["Sb", "4b", 0.5, 0.5, 0.5]], "relaxed_in": "r²SCAN", "starting_structure": "a measured one from the Crystallography Open Database"}, "ground_state": {"method": "r²SCAN", "program": "our DFT code", "energy_above_hull_meV_per_atom": 0, "magnetic_order_without_4f_moments": "none"}, "notes_on_the_results": {"notes": ["The remaining notes are on the crystal's structure and ground state.", "Without spin–orbit coupling, a narrow gap in r²SCAN of a compound of Sb, Te, Hg or Tl can be too wide as well as too narrow."]}, "run_times": {"this_property": ["Our DFT code, r²SCAN relaxation in a fixed cell for the elastic constants, 2 runs (3 atoms, 17×17×17 k-mesh, 5 steps): 79 to 88 s each on 16 vCPUs (AMD EPYC)."]}}